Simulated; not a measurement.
{"formula": "Pr2Cu2O5", "space_group": "Pbam", "property": "effective masses", "method": {"name": "r²SCAN without spin–orbit coupling or phonons, as the bare bands' conductivity masses, averaged over each edge's carriers at 300 K", "program": "Our DFT code and BoltzTraP2 26.3.1", "known_error": "We have no test on magnets, whose masses depend strongly on the functional."}, "notes": ["A carrier's mass is the harmonic mean over directions.", "The distance to the next band is the least at one k-point, among the states within 0.1 eV of the edge.", "Real 4f levels, which are left out, can lie within the gap, and then take the place of a band edge.", "The moments are held in their order, which a real crystal may have lost at 300 K. Another order, even of nearly the same energy, can halve or double a heavy mass.", "The remaining notes are on the crystal's structure and ground state.", "Pr is calculated as trivalent, with its 4f electrons held in the core, so their moment and levels are left out. Its PAW file is pslibrary's, regenerated with an added f projector that was set by agreement with VASP.", "Pr's filled 4f level can really lie above the anions' bands, and narrow the gap greatly.", "r²SCAN can choose the wrong magnetic order, or give one to a crystal that really has none."], "caution": "Some of these results are doubtful; see the notes after them.", "values": {"electron_mass_mₑ": 1.5, "electron_masses_by_direction_mₑ": {"along c": 1.2, "along a": 1.3, "along b": 2.9}, "electron_density_of_states_mass_mₑ": 2.5, "effective_density_of_conduction_states_at_300_K_per_cm3": 9.7e+19, "distance_to_the_next_conduction_band_of_its_spin_eV": 0.0, "hole_mass_mₑ": 2.5, "hole_masses_by_direction_mₑ": {"along c": 1.2, "along a": 4.7, "along b": 5.5}, "hole_density_of_states_mass_mₑ": 6.0, "effective_density_of_valence_states_at_300_K_per_cm3": 3.7e+20, "distance_to_the_next_valence_band_of_its_spin_eV": 0.0}, "structure": {"cell": {"a": 5.634, "b": 10.236, "c": 3.8}, "sites": [["Pr", "4g", 0.1595, 0.147, 0], ["Cu", "4h", 0.1944, 0.4026, 0.5], ["O", "2b", 0, 0, 0.5], ["O", "4g", 0.2215, 0.399, 0], ["O", "4h", 0.0791, 0.7095, 0.5]], "relaxed_in": "r²SCAN", "starting_structure": "a calculated one from the Materials Project"}, "ground_state": {"method": "r²SCAN", "program": "our DFT code", "energy_above_hull_meV_per_atom": 15, "magnetic_order_without_4f_moments": "antiferromagnetic"}, "notes_on_the_results": {"notes": ["Two bands of one spin meet at the valence top.", "The gap of these bands, 0.92 eV, is well under HSE06's, 3.17, but HSE06 can overstate the gaps of such compounds, so either may be the nearer.", "The magnetic cell is twice as large as the crystal's primitive cell. That folds the bands, so the next band can be the same one, brought from another wavevector.", "A check of the slopes at some points suggests that the interpolation makes the holes about 10% too heavy.", "The remaining notes are on the crystal's structure and ground state.", "Without a U, the gap in r²SCAN of a compound with moments on an open d shell can be several times too narrow."]}, "run_times": {"this_property": ["Our DFT code, r²SCAN single point with band energies, 9 runs (36 atoms, 90 k-points, spin-polarised): from 27 s (bands at 2 k-points) to 2.0 min (bands at 160 k-points) on 16 vCPUs (AMD EPYC), summing to 13 min.", "BoltzTraP2, band interpolation and Boltzmann transport (36 atoms, 12 bands, 687 irreducible k-points): 12 s on 4 vCPUs (AMD EPYC).", "Together these used 3.5 vCPU-hours."]}}